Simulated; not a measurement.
{"formula": "BiMn(AsO4)2", "space_group": "I-4m2", "property": "phonon spectrum", "method": {"name": "harmonic phonons by finite displacements in r²SCAN+U", "program": "Our DFT code for the forces and phonopy 4.13 for the interpolation, with our own scripts for the force constants and sums", "known_error": "In our tests of r²SCAN, 11 of 136 crystals with a measured structure had an imaginary mode, and in 7 crystals whose lowest mode was at 20i to 73i cm⁻¹, VASP's lay within 9 cm⁻¹ of it."}, "notes": ["The force constants are from frozen waves at 4 distinct wavevectors, on a superlattice that is at least 11 Å across.", "The electrons are smeared by 0.15 eV, which weakens any anomaly that comes from the Fermi surface.", "The zone's boundary is listed only where a wave doubles the cell.", "r²SCAN can invent an imaginary mode in a magnetic metal: in our test it gave a stable ferromagnet (hcp Co) a large one, in two programs.", "The k-points can move a metal's low modes far: in our tests a denser mesh raised one by half in one metal, and made a large imaginary one real in another.", "The dispersion's lines are in the reciprocal axes of the conventional cell, and run from Γ up to the wave that doubles the primitive cell. A point with * is interpolated, which is least sure for the lowest branches, and can make a real mode imaginary.", "A negative frequency is an imaginary one.", "Wavevectors q are in the reciprocal axes of the conventional cell.", "The vibrations are calculated without spin–orbit coupling, which can shift them with such heavy atoms.", "The remaining notes are on the crystal's structure and ground state.", "r²SCAN+U can choose the wrong magnetic order, or give one to a crystal that really has none."], "caution": "Some of these results are doubtful; see the notes after them.", "values": {"has_imaginary_modes": true, "most_imaginary_frequency_cm-1": -86, "most_imaginary_at": "q = (1/2, 1/2, 0)", "highest_frequency_cm-1": 854, "optical_frequencies_at_gamma_cm-1": [75, 78, 110, 110, 121, 121, 148, 148, 162, 181, 199, 210, 210, 224, 257, 257, 301, 301, 308, 389, 398, 407, 407, 432, 436, 718, 718, 772, 772, 785, 795, 846, 849], "frequencies_at_zone_boundary_cm-1": {"q = (1/2, 1/2, 0)": [-86, 64, 69, 92, 99, 104, 110, 125, 143, 145, 146, 169, 183, 201, 205, 207, 222, 230, 264, 269, 323, 325, 349, 377, 407, 410, 430, 452, 641, 699, 724, 754, 803, 805, 842, 843], "q = (1/2, 0, 1/2)": [55, 64, 86, 90, 95, 110, 116, 125, 138, 144, 160, 178, 180, 184, 197, 214, 233, 243, 257, 284, 328, 332, 369, 379, 394, 398, 414, 441, 710, 715, 720, 771, 778, 803, 836, 847], "q = (0, 0, 1)": [58, 58, 78, 88, 113, 113, 135, 135, 153, 153, 162, 179, 179, 204, 229, 229, 236, 236, 243, 248, 305, 305, 390, 392, 411, 411, 420, 438, 718, 718, 774, 775, 775, 791, 813, 854]}, "dispersion_cm-1": {"(ζ, 0, 0)": {"ζ = 0": [0, 0, 0, 75, 78, 110, 110, 121, 121, 148, 148, 163, 181, 199, 210, 210, 224, 257, 257, 301, 301, 308, 389, 398, 407, 407, 432, 436, 718, 718, 772, 772, 785, 795, 846, 849], "ζ = 1/3*": [-19, 41, 71, 77, 92, 106, 115, 125, 129, 144, 149, 167, 177, 204, 208, 211, 216, 250, 255, 297, 302, 315, 369, 394, 409, 416, 424, 443, 702, 714, 726, 769, 787, 804, 843, 852], "ζ = 1/2*": [-5, 57, 75, 96, 102, 104, 121, 124, 137, 139, 152, 173, 176, 203, 212, 212, 218, 243, 252, 285, 303, 326, 356, 397, 410, 412, 422, 447, 697, 712, 713, 768, 786, 805, 839, 852], "ζ = 1": [58, 58, 78, 88, 113, 113, 135, 135, 153, 153, 162, 179, 179, 204, 229, 229, 236, 236, 243, 248, 305, 305, 390, 392, 411, 411, 420, 438, 718, 718, 774, 775, 775, 791, 813, 854]}, "(ζ, ζ, 0)": {"ζ = 0": [0, 0, 0, 75, 78, 110, 110, 121, 121, 148, 148, 163, 181, 199, 210, 210, 224, 257, 257, 301, 301, 308, 389, 398, 407, 407, 432, 436, 718, 718, 772, 772, 785, 795, 846, 849], "ζ = 1/4*": [37, 43, 50, 80, 94, 101, 114, 116, 136, 144, 146, 169, 176, 199, 209, 212, 216, 247, 255, 296, 309, 311, 375, 386, 402, 422, 423, 444, 682, 720, 724, 762, 795, 804, 844, 850], "ζ = 1/2": [-86, 64, 69, 92, 99, 104, 110, 125, 143, 145, 146, 169, 183, 201, 205, 207, 222, 230, 264, 269, 323, 325, 349, 377, 407, 410, 430, 452, 641, 699, 724, 754, 803, 805, 842, 843]}, "(0, 0, ζ)": {"ζ = 0": [0, 0, 0, 75, 78, 110, 110, 121, 121, 148, 148, 163, 181, 199, 210, 210, 224, 257, 257, 301, 301, 308, 389, 398, 407, 407, 432, 436, 718, 718, 772, 772, 785, 795, 846, 849], "ζ = 1/2*": [46, 46, 96, 96, 101, 110, 121, 121, 148, 161, 168, 168, 179, 188, 199, 199, 215, 259, 259, 288, 329, 329, 364, 391, 393, 393, 400, 454, 725, 725, 770, 777, 777, 798, 824, 850], "ζ = 1": [58, 58, 78, 88, 113, 113, 135, 135, 153, 153, 162, 179, 179, 204, 229, 229, 236, 236, 243, 248, 305, 305, 390, 392, 411, 411, 420, 438, 718, 718, 774, 775, 775, 791, 813, 854]}}, "density_of_states": {"bin_width_cm-1": 50, "percent_of_modes": [3, 10, 15, 12, 10, 6, 6, 8, 9, 0, 0, 0, 0, 2, 6, 6, 7, 1], "percent_imaginary": 0.7}, "mean_frequency_cm-1": null, "zero_point_energy_meV_per_atom": null, "vibrational_entropy_J_per_K_mol_atoms": null, "isochoric_heat_capacity_J_per_K_mol_atoms": null}, "structure": {"cell": {"a": 6.959, "c": 6.299}, "sites": [["Bi", "2a", 0, 0, 0], ["Mn", "2c", 0, 0.5, 0.25], ["As", "2b", 0, 0, 0.5], ["As", "2d", 0, 0.5, 0.75], ["O", "8i", 0.1856, 0, 0.6756], ["O", "8i", 0.3211, 0, 0.0685]], "relaxed_in": "r²SCAN+U (U = 1.7 eV on Mn)", "starting_structure": "a calculated one from the Alexandria database"}, "ground_state": {"method": "r²SCAN+U", "program": "our DFT code", "energy_above_hull_meV_per_atom": 146, "magnetic_order": "ferromagnetic", "kind_of_order_is_decided_in_this_method": false}, "notes_on_the_results": {"notes": ["The imaginary modes weren't calculated again with more k-points, although too few can make one where the bands are steep.", "There are imaginary modes at 1 of the 4 wavevectors that were calculated. The lowest calculated mode is 86i cm⁻¹ at q = (1/2, 1/2, 0). It has 52% of its kinetic energy on O, 30% on As and 18% on Mn, and moves the atoms mostly perpendicular to c. O moves furthest. So the crystal, as calculated, would distort at 0 K, unless zero-point motion prevents it. Heat can make such a structure stable, which harmonic phonons can't show.", "The sums over the modes don't count as values, since they need every mode to be real. With every imaginary mode, which is 0.7% of all, taken as a real one of the same size, the sums over the zone give a mean frequency of 343 cm⁻¹, a zero-point energy of 63.8 meV per atom, and at 298 K an entropy of 23.5 and a heat capacity of 19.3 J/(K·mol of atoms). The lowest gap in the spectrum runs from 339 to 349 cm⁻¹.", "It's calculated as a metal, without LO–TO splitting, so if the real crystal has a gap, the top of each band of modes may be too low.", "The forces are those of its calculated ferromagnetic order at 0 K.", "The remaining notes are on the crystal's structure and ground state.", "The magnetic order is undecided, since the lowest states are too close to rank with confidence.", "The ground state's Fermi level lies about 0.5 eV below a gap of about 3.5 eV, with 1 hole between them for every 12 atoms.", "The crystal comes out as a metal with its U, which suits insulators: a U favours moments, and an order of charges or orbitals that would open a gap can be missed."]}, "run_times": {"this_property": ["Our DFT code, r²SCAN+U single point, 55 runs (spin-polarised): from 30 s (12 atoms, 8×8×8 k-mesh) to 4.2 min (24 atoms, 256 k-points) on 16 vCPUs, summing to 2.0 h.", "phonopy, phonon spectrum and thermal properties from given force constants (12 atoms): 2 s on 4 vCPUs (AMD EPYC).", "phonopy, phonon density of states from given force constants (12 atoms): 1 s on 4 vCPUs (AMD EPYC).", "phonopy, phonon dispersion from given force constants (12 atoms): 1 s on 4 vCPUs (AMD EPYC).", "Together these used 31 vCPU-hours."]}}